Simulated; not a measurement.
{"formula": "Ba2GaSbS5", "space_group": "Pnma", "property": "refractive index and optical absorption", "method": {"name": "r²SCAN+rVV10 by independent particles, moved to HSE06's gap, without excitons, local fields, phonons or spin–orbit coupling", "program": "dft", "known_error": "In our tests on 54 crystals with direct gaps over 1.2 eV, it missed the refractive index measured below the gap by 3% on average, while Abbe numbers were about a quarter too high, and absorption near the edge was often only half the measured."}, "notes": ["Local fields, which are strong in a molecule or a molecular ion, would lower the index most along its bonds, and can halve the birefringence.", "The onsets share the error of HSE06's gap. In our tests on 150 semiconductors to which it gave 1 to 4 eV, HSE06 missed the measured gap by 0.3 eV on average, and was up to about 1 eV too narrow in ionic ones.", "Coordinates of k are in the reciprocal axes of the conventional cell.", "The remaining notes are on the crystal's structure and ground state.", "The gap in r²SCAN+rVV10 is typically 20 to 30% too narrow, by our tests."], "caution": "Some of these results are doubtful; see the notes after them.", "structure": {"cell": {"a": 12.157, "b": 8.868, "c": 8.952}, "sites": [["Ba", "8d", 0.177, 0.0069, 0.1202], ["Ga", "4c", 0.4055, 0.25, 0.3286], ["Sb", "4c", 0.4772, 0.25, 0.9734], ["S", "4c", 0.008, 0.25, 0.967], ["S", "4c", 0.2254, 0.25, 0.3826], ["S", "4c", 0.2888, 0.25, 0.8808], ["S", "8d", 0.0543, 0.5509, 0.6727]], "relaxed_in": "r²SCAN+rVV10", "starting_structure": "a calculated one from the Materials Project"}, "values": {"refractive_index_at_long_wavelengths": 2.41, "electronic_permittivity": 5.82, "refractive_index_at_589_nm": 2.57, "refractive_index_at_589_nm_by_polarisation": {"along a": 2.52, "along b": 2.64, "along c": 2.56}, "birefringence_at_long_wavelengths": 0.082, "birefringence_at_589_nm": 0.123, "abbe_number": 11, "onset_of_direct_absorption_at_1_per_μm_eV": 3.07, "onset_above_band_gap_eV": 0.02, "onset_of_direct_absorption_at_10_per_μm_eV": 3.36, "direct_absorption_at_589_nm_per_μm": 0, "efficiency_of_an_ideal_solar_cell_0.5_μm_thick_by_direct_absorption_percent": 3.7}, "ground_state": {"method": "r²SCAN+rVV10", "program": "dft", "energy_above_hull_meV_per_atom": 0, "magnetic_order": "none"}, "notes_on_the_results": {"notes": ["Every transition is moved up by 0.52 eV, which makes the least direct gap 3.06 eV, as in HSE06. That is also its band gap, to within 0.02 eV.", "The transition across r²SCAN+rVV10's least direct gap, at a point near k = (0.46, 0.46, 0), is allowed: its Kane energy 2|p|²/m is 1.42 eV, as a mean over polarisations (0.90 along a, 2.7 along b and 0.62 along c). Several states lie at each end, and the Kane energy is summed over those at one end. Another strong transition lies only 0.08 eV higher, and isn't counted.", "The polarisations' onsets lie close together: their spread, from where one reaches 1 per μm to where all do, is 0.04 eV.", "Up to 10 eV, the mean ε₂, smoothed, has peaks of 6.5 at 4.2 eV and 9.5 at 6.7 eV.", "Sunlight (AM1.5G) offers 1.6 mA/cm² above the band gap of 3.06 eV, of which a film 500 nm thick on a mirror, with no reflection at its front, absorbs 1.5. With only the radiative loss of a perfect absorber with that gap, a film's efficiency would be 3.7%.", "Spin–orbit coupling, which is left out, narrows the least direct gap by 0.07 eV, and may move the onsets by as much."]}, "run_times": {"this_property": ["HSE06 single point with band energies (36 atoms, 8 k-points, bands at 8 k-points): 75 s on 32 vCPUs (AMD EPYC).", "r²SCAN+rVV10 single point with independent-particle optics, 2 runs (36 atoms, 24 k-points): 52 s (1 k-point for the optics, 114 empty bands) and 19 min (212 empty bands) on 16 vCPUs (AMD EPYC).", "Together these used 5.8 vCPU-hours."]}}